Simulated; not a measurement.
{"formula": "Ba2Zn2P2O", "space_group": "C2/m", "property": "infrared spectrum", "method": {"name": "r²SCAN, from the harmonic vibrations at Γ and the Born charges", "program": "dft", "known_error": "In our tests of r²SCAN on 200 measured infrared and Raman lines of 41 crystals, half of the frequencies were within 1.6% and nine in ten within 7%, soft ones worst, but no intensity was compared with a measurement."}, "notes": ["By symmetry, the optical modes are 6Ag + 3Bg, seen in Raman spectra alone; and 3Au + 6Bu, seen in infrared spectra alone.", "Only a few kinds of bond are examined in naming a mode's motion, so it may also stretch others.", "The lines are at their harmonic, transverse frequencies. Stability away from Γ wasn't calculated. Intensities are areas, averaged over directions and for a mole of the formula as it's written. A relative one has the largest as 100, and is null where symmetry forbids the line. Brackets give the direction of the field that is absorbed. Only the main shares of the kinetic energy are given.", "The remaining notes are on the crystal's structure and ground state.", "The gap of an oxide of Zn, Cd, In or tetravalent Sn in r²SCAN is often half the real one."], "values": {"infrared_active_lines": 9, "strongest_line_cm-1": 174, "its_intensity_km_per_mol": 1151, "total_intensity_km_per_mol": 4489, "highest_polar_longitudinal_frequency_cm-1": 448, "lines": [{"frequency_cm-1": 61, "symmetry": "Bg", "relative_intensity": null, "raman_active": true, "kinetic_energy": "Ba 100%"}, {"frequency_cm-1": 85, "symmetry": "Ag", "relative_intensity": null, "raman_active": true, "kinetic_energy": "Ba 88%"}, {"frequency_cm-1": 97, "symmetry": "Bu (⊥ b)", "relative_intensity": 19, "raman_active": false, "kinetic_energy": "Ba 42%, Zn 40%, P 16%"}, {"frequency_cm-1": 103, "symmetry": "Au (∥ b)", "relative_intensity": 13, "raman_active": false, "kinetic_energy": "Ba 43%, Zn 41%"}, {"frequency_cm-1": 104, "symmetry": "Ag", "relative_intensity": null, "raman_active": true, "kinetic_energy": "Ba 82%, Zn 17%"}, {"frequency_cm-1": 120, "symmetry": "Bg", "relative_intensity": null, "raman_active": true, "kinetic_energy": "Zn 76%, P 24%", "motion": "turns Zn₂O groups"}, {"frequency_cm-1": 124, "symmetry": "Bu (⊥ b)", "relative_intensity": 12, "raman_active": false, "kinetic_energy": "Zn 50%, Ba 38%"}, {"frequency_cm-1": 133, "symmetry": "Ag", "relative_intensity": null, "raman_active": true, "kinetic_energy": "Zn 86%", "motion": "turns Zn₂O groups"}, {"frequency_cm-1": 170, "symmetry": "Ag", "relative_intensity": null, "raman_active": true, "kinetic_energy": "Zn 72%, Ba 18%", "motion": "stretches Zn–O symmetrically"}, {"frequency_cm-1": 174, "symmetry": "Bu (⊥ b)", "relative_intensity": 100, "raman_active": false, "kinetic_energy": "P 73%", "motion": "stretches Zn–P"}, {"frequency_cm-1": 220, "symmetry": "Au (∥ b)", "relative_intensity": 71, "raman_active": false, "kinetic_energy": "O 87%", "motion": "bends Zn₂O groups"}, {"frequency_cm-1": 224, "symmetry": "Ag", "relative_intensity": null, "raman_active": true, "kinetic_energy": "P 92%"}, {"frequency_cm-1": 240, "symmetry": "Bu (⊥ b)", "relative_intensity": 43, "raman_active": false, "kinetic_energy": "P 63%, Zn 36%", "motion": "stretches Zn–P"}, {"frequency_cm-1": 267, "symmetry": "Bu (⊥ b)", "relative_intensity": 26, "raman_active": false, "kinetic_energy": "O 93%", "motion": "bends Zn₂O groups"}, {"frequency_cm-1": 280, "symmetry": "Au (∥ b)", "relative_intensity": 44, "raman_active": false, "kinetic_energy": "P 71%, Zn 21%", "motion": "stretches Zn–P"}, {"frequency_cm-1": 286, "symmetry": "Ag", "relative_intensity": null, "raman_active": true, "kinetic_energy": "P 91%", "motion": "stretches Zn–P"}, {"frequency_cm-1": 286, "symmetry": "Bg", "relative_intensity": null, "raman_active": true, "kinetic_energy": "P 76%, Zn 24%", "motion": "stretches Zn–P"}, {"frequency_cm-1": 388, "symmetry": "Bu (⊥ b)", "relative_intensity": 63, "raman_active": false, "kinetic_energy": "O 89%", "motion": "stretches Zn–O antisymmetrically"}]}, "structure": {"cell": {"a": 12.029, "b": 4.027, "c": 7.359, "beta": 122.38}, "sites": [["Ba", "4i", 0.4535, 0, 0.7087], ["Zn", "4i", 0.1951, 0, 0.0826], ["P", "4i", 0.1927, 0, 0.7348], ["O", "2a", 0, 0, 0]], "relaxed_in": "r²SCAN", "starting_structure": "a calculated one from the Open Quantum Materials Database"}, "ground_state": {"method": "r²SCAN", "program": "dft", "energy_above_hull_meV_per_atom": 15, "magnetic_order": "none"}, "notes_on_the_results": {"notes": ["The Born charges, as means over directions and each element's atoms, are 2.87 for Ba, 1.79 for Zn, −3.02 for P and −3.27 for O. A line's dipole needn't follow from the mean Born charges, since their principal values run from 1.35 to 2.15 for Zn and from −4.45 to −2.55 for O."]}, "run_times": {"this_property": ["r²SCAN DFPT Γ-point phonons, permittivity and Born charges with their ground state (7 atoms, 144 k-points, 540-point k-mesh for the density and further k-points of its own for the field's response): 97 s on 16 vCPUs (Intel Xeon)."]}}